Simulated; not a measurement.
{"formula": "InGa5", "space_group": "Cmmm", "property": "orbital make-up of the electronic states", "method": {"name": "r²SCAN, with Löwdin's projections of the states", "program": "our DFT code", "known_error": "In our tests on 61 crystals, our DFT code and VASP agreed within 0.05 eV on a centre and 1 point on a share nine times in ten, but another choice of orbitals often changes a share by 10 to 60% of itself, and typically moves a centre by 0.1 eV, or by 0.3 for an early metal's d and 0.7 for a metal's p."}, "notes": ["Our DFT code projects the states on free atoms' orbitals, made orthogonal by Löwdin's method, and our own script averages over energy, so counts and shares are approximate.", "A shell's centre is the mean energy of the middle 80% of its filled states, over all its element's atoms, and its marks are the means around their 10% and 90% points. Its count includes its share of the bonds, so a formally empty shell has one too.", "Energies are from the Fermi level, and states are counted down to −17 eV. A shell may have gaps between its marks, so its centre is a mean and needn't be a level. Weight in a distant band can pull a mark far out, and the centre too.", "Densities of states are of both spins, and are converged to about 5%, except beside narrow peaks and in dips. Those at the Fermi level are averaged over about 0.1 eV, so beside a steep edge they take in its tail.", "The rest of the states lies in shells that aren't named, such as most elements' outer s, or in no orbital, as between the atoms.", "These states are calculated without spin–orbit coupling, which would split In 5p."], "values": {"filled_shells": {"In 5s": {"electrons_per_atom": 1.1, "centre_eV": -4.7, "lower_mark_eV": -9.4, "upper_mark_eV": -0.9}, "In 5p": {"electrons_per_atom": 1.7, "centre_eV": -4.4, "lower_mark_eV": -9.3, "upper_mark_eV": -0.7}, "Ga 4s": {"electrons_per_atom": 1.3, "centre_eV": -5.1, "lower_mark_eV": -9.7, "upper_mark_eV": -1.1}, "Ga 4p": {"electrons_per_atom": 1.8, "centre_eV": -4.15, "lower_mark_eV": -9.1, "upper_mark_eV": -0.7}}, "states_at_the_fermi_level_per_eV_per_atom": 0.34, "mean_states_per_eV_per_atom_in_ranges_from_the_fermi_level": {"−1.5 to 0 eV": 0.39, "−0.3 to 0 eV": 0.38, "0 to 0.3 eV": 0.32, "0 to 1.5 eV": 0.38}, "shares_at_the_fermi_level_percent": {"Ga 4p": 57, "Ga 4s": 24, "In 5p": 11, "In 5s": 6, "the rest": 2}, "states_at_the_fermi_level_per_eV_per_atom_of_its_element": {"In 5s": 0.12, "In 5p": 0.22, "Ga 4s": 0.1, "Ga 4p": 0.23}}, "structure": {"cell": {"a": 4.669, "b": 12.237, "c": 4.068}, "sites": [["In", "2a", 0, 0, 0], ["Ga", "2c", 0.5, 0, 0.5], ["Ga", "4i", 0, 0.3341, 0], ["Ga", "4j", 0, 0.1804, 0.5]], "relaxed_in": "r²SCAN", "starting_structure": "a calculated one from the Alexandria database"}, "ground_state": {"method": "r²SCAN", "program": "our DFT code", "energy_above_hull_meV_per_atom": 134, "magnetic_order": "none"}, "notes_on_the_results": {"notes": ["Within 1.5 eV of the Fermi level the density of states, per eV and atom and averaged over about 0.1 eV, is highest (0.44) at +0.90 eV. Within 1.5 eV of the Fermi level it is lowest (0.32) at +0.25 eV."]}, "run_times": {"this_property": ["Our DFT code, r²SCAN single point with density of states (6 atoms, 576 k-points, 3,600-point k-mesh for the density of states): 16 s on 16 vCPUs (AMD EPYC)."]}}